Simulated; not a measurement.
{"formula": "RbVO3", "space_group": "Pbcm", "property": "surface energy and band edges", "of": {"face": "(1 2 0)", "termination": "2 O, with O at 0.82 Å beneath it as cut"}, "method": {"name": "r²SCAN on a slab, with HSE06 for the band edges that are marked so", "program": "dft", "known_error": "In our tests on ten faces, ionisation energies were on average 0.4 eV off in HSE06 and 0.8 in r²SCAN, and up to 1.1 and 1.7 too low (MgO), and seven faces' affinities 0.3 and 0.4 eV off on average, and up to 0.9 and 1.2; the surface energy is untested."}, "notes": ["The band edges are the crystal's own, and leave out the face's states in the gap.", "The cut isn't flat, but goes round some atoms.", "The cut breaks 22.5 Rb–O (2.90 to 3.42 Å) bonds per nm², for the two new faces together.", "The slab is bare and stoichiometric. A learned potential (PET-OMat) chose its cut and starting positions, from which r²SCAN relaxed it, with its middle held. A reconstruction may have been missed.", "The remaining notes are on the crystal's structure and ground state.", "In a chromate or an alkali metal's vanadate, the gap in r²SCAN can be too wide, as four were by 15 to 23% in our tests."], "caution": "The crystal's structure or ground state is in some doubt; see the notes after the results.", "values": {"surface_energy_J_per_m2": 0.24, "ionisation_energy_eV": 7.5, "electron_affinity_eV": 4.05, "ionisation_energy_hse06_eV": 8.3, "electron_affinity_hse06_eV": 3.62, "gap_at_face_eV": 2.93, "filled_surface_states_above_valence_top_eV": 0.52, "tensile_surface_stress_averaged_over_directions_N_per_m": 0.2, "outer_atoms_move_out_from_slab_middle_A": {"O": {"least": -0.17, "greatest": 0.06}}}, "structure": {"cell": {"a": 5.303, "b": 11.381, "c": 5.702}, "sites": [["Rb", "4d", 0.068, 0.1009, 0.25], ["V", "4d", 0.4666, 0.8346, 0.25], ["O", "4c", 0.4318, 0.25, 0], ["O", "4d", 0.1579, 0.8497, 0.25], ["O", "4d", 0.3975, 0.4633, 0.25]], "relaxed_in": "r²SCAN", "starting_structure": "a measured one from the Crystallography Open Database", "slab": {"atoms": 100, "thickness_A": 19.4, "surface_cell": {"a": 5.7, "b": 15.56, "gamma": 90.0}}}, "ground_state": {"method": "r²SCAN", "program": "dft", "energy_above_hull_meV_per_atom": 0, "magnetic_order": "none"}, "notes_on_the_results": {"notes": ["The remaining notes are on the crystal's structure and ground state.", "Learned potentials relaxed some other structures of this formula and put them higher, and DFT didn't calculate them, so one may still be lower."]}, "run_times": {"this_property": ["The learned potential PET-OMat, first guess at the structure, which DFT may not use (20 atoms): 11 s on 4 vCPUs (AMD EPYC).", "The learned potential PET-OMat, screening and relaxations of candidate slabs, 3 runs (at most 128 atoms): from 86 s (1 face) to 15 min (12 faces) on 16 vCPUs, summing to 18 min.", "r²SCAN relaxation in a fixed cell, 6 runs (cell with vacuum): from 6 s (20 atoms, 12 k-points, 6 steps) to 69 s (100 atoms, 6 k-points, 7 steps) on 16 vCPUs, summing to 2.9 min.", "r²SCAN single point, 5 runs (cell with vacuum): from 11 s (40 atoms, 16 k-points) to 42 s (100 atoms, 8 k-points) on 16 vCPUs, summing to 2.0 min.", "r²SCAN single point, 7 runs: from 13 s (20 atoms, 9 k-points, cell with vacuum) to 60 s (40 atoms, 8 k-points, cell with vacuum) on 4 vCPUs (Intel Xeon), summing to 3.3 min.", "r²SCAN single point with band energies, 3 runs (cell with vacuum): from 36 s (40 atoms, 16 k-points, bands at 28 k-points) to 2.9 min (100 atoms, 8 k-points, bands at 18 k-points) on 16 vCPUs (Intel Xeon), summing to 4.4 min.", "r²SCAN single point with band energies, 2 runs (20 atoms, bands at 1 k-point): 12 s (18 k-points) and 14 s (24 k-points) on 4 vCPUs (Intel Xeon).", "HSE06 single point with band energies (20 atoms, 18 k-points, bands at 4 k-points): 16 s on 16 vCPUs (Intel Xeon).", "HSE06 single point, 3 runs (cell with vacuum): from 17 s (20 atoms, 9 k-points) to 2.2 min (40 atoms, 6 k-points) on 16 vCPUs (Intel Xeon), summing to 4.1 min.", "Together these used 8.8 vCPU-hours.", "These runs were for 3 cuts of its faces together."]}}